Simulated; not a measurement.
{"formula": "Co4N", "space_group": "Pm-3m", "property": "surface energy and work function", "of": {"face": "(1 1 1)", "terminations": ["N, with 4 Co at 1.07 Å beneath it as cut", "4 Co, with N at 1.07 Å beneath it as cut"]}, "method": {"name": "r²SCAN on a slab", "program": "dft", "known_error": "In our r²SCAN tests on four faces of Fe and Ni, work functions were 0.25 to 1.0 eV too low, and Fe's mean surface energy matched measurement; other magnets' are untested."}, "notes": ["The slab was started in the crystal's magnetic order, and no other was tried at the face.", "The surface stress is rough: in our test on one face of a metal, it went from 0.8 to 1.9 N/m with the mesh and the thickness.", "The moments are sizes, for each element's outermost atoms, however deep those lie. Each is within a sphere whose radius is about 0.4 of its atom's shortest bond, so a change in that bond at the face changes the value by that alone.", "The cut breaks 50.5 Co–Co (2.62 Å) and 12.6 Co–N (1.85 Å) bonds per nm², for the two new faces together.", "The slab's two sides differ, so its energy and stress are their means, and any pair of numbers is in the order of the terminations.", "The slab is bare and stoichiometric. A learned potential (PET-OMat) chose its cut and starting positions, from which r²SCAN relaxed it, with its middle held. A reconstruction may have been missed, and no other thickness was tried.", "The remaining notes are on the crystal's structure and ground state.", "r²SCAN can give a metal moments that are too large, or that the real one lacks, and can choose the wrong order.", "r²SCAN puts the magnetic metals Cr, Fe and Co too low in energy beside many of their compounds, so this crystal's energy above the hull may be too high."], "values": {"mean_surface_energy_J_per_m2": 2.02, "work_function_eV": [5.72, 5.07], "mean_tensile_surface_stress_averaged_over_directions_N_per_m": 2.3, "outer_atoms_move_out_from_slab_middle_A": [{"N": -0.03}, {"Co": -0.13}], "moment_within_spheres_of_topmost_atoms_μB": [{"Co": {"least": 1.68, "greatest": 2.15}}, {"Co": {"least": 1.85, "greatest": 2.17}}], "their_moment_within_spheres_in_the_crystal_μB": [{"Co": {"least": 1.57, "greatest": 2.15}}, {"Co": {"least": 1.57, "greatest": 2.15}}]}, "structure": {"cell": {"a": 3.704}, "sites": [["Co", "1a", 0, 0, 0], ["Co", "3c", 0, 0.5, 0.5], ["N", "1b", 0.5, 0.5, 0.5]], "relaxed_in": "r²SCAN", "starting_structure": "a calculated one from the Materials Cloud three-dimensional crystals database, as copied in the data set Massive Atomic Diversity", "slab": {"atoms": 25, "thickness_A": 10.7, "surface_cell": {"a": 5.24, "b": 5.24, "gamma": 60.0}}}, "ground_state": {"method": "r²SCAN", "program": "dft", "energy_above_hull_meV_per_atom": 94, "magnetic_order": "ferromagnetic"}, "notes_on_the_results": {"notes": ["Another cut of this face gives 1.99 J/m²."]}, "run_times": {"this_property": ["The learned potential PET-OMat, first guess at the structure, which DFT may not use (5 atoms): 7 s on 4 vCPUs (AMD EPYC).", "The learned potential PET-OMat, screening and relaxations of candidate slabs, 3 runs (at most 96 atoms): from 37 s (1 face) to 2.8 min (7 faces) on 16 vCPUs, summing to 4.0 min.", "r²SCAN relaxation in a fixed cell, 4 runs (spin-polarised, cell with vacuum): from 1.9 min (15 atoms, 100 k-points, 6 steps) to 74 min (40 atoms, 40 k-points, 15 steps) on 16 vCPUs (AMD EPYC), summing to 87 min.", "r²SCAN relaxation in a fixed cell (50 atoms, 28 k-points, spin-polarised, cell with vacuum, 12 steps): 93 min on 32 vCPUs (Intel Xeon).", "r²SCAN single point, 6 runs (spin-polarised): from 3.0 min (25 atoms, 121 k-points, cell with vacuum) to 19 min (40 atoms, 90 k-points, cell with vacuum) on 16 vCPUs, summing to 48 min.", "r²SCAN single point, 3 runs (5 atoms, spin-polarised): from 47 s (4,050 k-points) to 3.4 min (3,751 k-points) on 4 vCPUs (AMD EPYC), summing to 6.6 min.", "r²SCAN single point (20 atoms, 165 k-points, spin-polarised, cell with vacuum): 7.2 min on 32 vCPUs (AMD EPYC).", "Together these used 91 vCPU-hours.", "These runs were for 5 cuts of its faces together."]}}